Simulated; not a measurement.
{"formula": "Rh2TaIn", "space_group": "I4/mmm", "property": "plasma frequency and Fermi velocity", "method": {"name": "r²SCAN", "program": "The DFT code and BoltzTraP2 26.3.1", "known_error": "In our tests on 28 metals, its plasma frequencies missed the measured ones by 13% in the median and were mostly too high, most of all in the magnets Fe and FeSn, at 1.7 and 2.6 times the measured."}, "notes": ["BoltzTraP2 interpolated the bands from 725 irreducible k-points. The sums over the Fermi surface are at 300 K, without spin–orbit coupling. The plasma frequency is Drude's, unscreened. All electrons are taken to have one mean free path λ, which isn't calculated. Correlations that make electrons heavier are left out."], "values": {"plasma_frequency_eV": 2.82, "rms_fermi_velocity_1e5_m_per_s": 3.28, "resistivity_times_mean_free_path_1e-16_ohm_m2": 25.4, "lowest_plasma_frequency_eV": 2.08, "highest_plasma_frequency_eV": 3.91, "resistivity_times_mean_free_path_along_best_axis_1e-16_ohm_m2": 15.9, "resistivity_times_mean_free_path_along_worst_axis_1e-16_ohm_m2": 36.2}, "structure": {"cell": {"a": 4.162, "c": 7.373}, "sites": [["Rh", "4d", 0, 0.5, 0.25], ["Ta", "2a", 0, 0, 0], ["In", "2b", 0, 0, 0.5]], "relaxed_in": "r²SCAN", "starting_structure": "a calculated one from the Alexandria database"}, "ground_state": {"method": "r²SCAN", "program": "dft", "energy_above_hull_meV_per_atom": 0, "magnetic_order": "none"}, "notes_on_the_results": {"notes": ["The plasma frequency is 2.08 eV in the ab plane and 3.91 along c, with a root mean square of 2.82. On their own k-mesh, these sums have 0.45 states per eV and atom at the Fermi level.", "The resistivity times λ is 36.2 × 10⁻¹⁶ Ω m² in the ab plane and 15.9 along c, with a harmonic mean of 25.4."]}, "run_times": {"this_property": ["r²SCAN single point with band energies, 5 runs (4 atoms, 800 k-points): from 10 s (bands at 320 k-points) to 23 s (bands at 301 k-points) on 4 vCPUs, summing to 74 s.", "BoltzTraP2, band interpolation and Boltzmann transport, 3 runs (4 atoms, 5 bands): from 8 s (114 irreducible k-points) to 9 s (725 irreducible k-points) on 4 vCPUs (AMD EPYC), summing to 25 s.", "Together these used 6.6 vCPU-minutes."]}}